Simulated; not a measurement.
{"formula": "Y4Bi3Sb", "space_group": "P2/c", "property": "Bader charges", "method": {"name": "r²SCAN+rVV10, with Bader's analysis of the density", "program": "our DFT code", "known_error": "In our tests on over 100 crystals, our DFT code's and VASP's mean charges of an element differed by 0.01 e in the median, and by about 0.3 e at most, in perchlorates, where our DFT code's match a calculation with all the electrons."}, "notes": ["A Bader charge is not an oxidation state: in a salt it's usually smaller, and in an alloy it also counts how the atoms share the space.", "Our own script averages the atoms' charges, and gives any maximum of the density on a bond between two like atoms of a non-metal or metalloid to those atoms.", "Electrons between the atoms, as in an electride, count as an atom's unless the density has a maximum there.", "The values leave out spin–orbit coupling."], "values": {"mean_charges_e": {"Y": 1.71, "Bi": -1.69, "Sb": -1.79}, "mean_basin_volumes_Å3": {"Y": 17.3, "Bi": 44.4, "Sb": 43.4}}, "structure": {"cell": {"a": 7.674, "b": 8.86, "c": 7.673, "beta": 109.48}, "sites": [["Y", "4g", 0.2513, 0.1272, 0.0022], ["Y", "4g", 0.2538, 0.3771, 0.4996], ["Bi", "2e", 0, 0.1251, 0.25], ["Bi", "2e", 0, 0.6248, 0.25], ["Bi", "2f", 0.5, 0.8748, 0.25], ["Sb", "2f", 0.5, 0.3752, 0.25]], "relaxed_in": "r²SCAN+rVV10", "starting_structure": "a calculated one from the Alexandria database"}, "ground_state": {"method": "r²SCAN+rVV10", "program": "our DFT code", "energy_above_hull_meV_per_atom": 1, "magnetic_order": "none"}, "notes_on_the_results": {"notes": ["The remaining notes are on the crystal's structure and ground state.", "Spin–orbit coupling takes the ground state's density of states at the Fermi level from 0.11 to 0.14 per eV per atom."]}, "run_times": {"this_property": ["Our DFT code, r²SCAN+rVV10 single point with Bader charges (16 atoms, 192 k-points): 32 s on 16 vCPUs (AMD EPYC)."]}}